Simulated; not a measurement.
{"material": "amorphous As₃₁Se₆₉", "family": "chalcogenide glasses", "design": {"Ge": 0, "As": 31, "Sb": 0, "Si": 0, "Ga": 0, "chalcogens": {"Se": 100}}, "nominal_atomic_percent": {"As": 31, "Se": 69.0}, "method": "A learned potential (a NEP fitted to r²SCAN-D3) cooled 16 melts of about 400 atoms from 1400 K at 0.5 K/ps in LAMMPS. The melts were cooled under 0.1 GPa, which was then released. The densities and neighbours are the potential's, at 300 K, over the 16 that stayed amorphous. The mean coordination counts an atom's neighbours, which lie within 1.18 times the sum of the covalent radii. The neighbours are counted in the same way. The rest are means over small cells, which the potential quenched faster. r²SCAN-D3 in the DFT code relaxed the atoms without spin, in a cell whose volume the potential had set, and HSE06 was run on the result. A gap lies between a cell's highest filled and lowest empty levels at Γ. The gap without tail states leaves about four orbitals per hundred atoms out of each band. The formation energy is from the elements' crystals, with no correction. The quench is many orders of magnitude faster than any real melt's, and the glass has no hydrogen or pores, so a deposited film may be denser or lighter. This composition may crystallise or unmix when it is really melted. In tests r²SCAN-D3 lowered the potential's resting cells by 20 to 75 meV/atom, so the potential's structures are approximate.", "check_against_measurements": {"summary": "This method's density was compared with 44 bulk chalcogenide glasses. It was 5% low on average and 12% low at worst, and a change between any two was off by 4.4% (root mean square). Between like glasses of one series it did no better than keeping the volume of an atom constant. The error follows the composition, for a reason that is unchecked. Ge–As–Se glasses with at most 25% Ge and at least 60% Se were 6 to 10% too light and GeS₂ 12%, while selenides with 33 to 40% Ge were within 2%, glasses with Ga within about 3%, and tellurides 0 to 5% too light. The number density is the same quantity over the known mean mass, so it has the same errors. No deposited film was compared, and nor was any gap, formation energy or coordination number.", "properties": {"density": {"bar": "met", "least_change_taken_as_resolved": "13%"}, "number density": {"bar": "met", "least_change_taken_as_resolved": "13%"}}}, "density_g_per_cm3": {"mean": 4.229, "standard_error": 0.009}, "atoms_per_nm3": {"mean": 32.772, "standard_error": 0.07}, "mean_coordination": {"mean": 2.312, "standard_error": 0.002}, "formation_energy_ev_per_atom": {"mean": -0.005, "standard_error": 0.004}, "r2scan_gap_ev": {"mean": 1.047, "standard_error": 0.204}, "r2scan_gap_without_tail_states_ev": {"mean": 1.675, "standard_error": 0.043}, "hse06_gap_ev": {"mean": 1.5, "standard_error": 0.267}, "hse06_gap_without_tail_states_ev": {"mean": 2.203, "standard_error": 0.053}, "each_glass_density_g_per_cm3": [4.188, 4.198, 4.228, 4.248, 4.282, 4.23, 4.21, 4.19, 4.255, 4.194, 4.247, 4.241, 4.238, 4.226, 4.312, 4.181], "neighbours": {"As": {"As": {"number": 0.019, "distance_angstrom": 2.558}, "Se": {"number": 2.994, "distance_angstrom": 2.437}}, "Se": {"As": {"number": 1.345, "distance_angstrom": 2.437}, "Se": {"number": 0.652, "distance_angstrom": 2.363}}}, "small_cells": {"asked": 6, "relaxed": 6, "with_hse06": 6, "whose_relaxation_ended_early": 0, "with_crystalline_order": 0}, "run_times": ["a learned potential's quench at 0.5 K/ps in LAMMPS, 4 melts to a run, 4 runs (400 atoms): 4,259 to 4,380 s each on 4 vCPUs (Intel Xeon).", "a learned potential's quench of 6 small cells in LAMMPS (78 atoms): 221 s on 4 vCPUs (AMD EPYC).", "r²SCAN-D3 relaxation, 6 runs (77 to 83 atoms): 94 to 315 s each on 16 vCPUs (AMD EPYC, Intel Xeon).", "r²SCAN-D3 single point, 6 runs (77 to 83 atoms): 9 to 19 s each on 16 vCPUs (AMD EPYC, Intel Xeon).", "HSE06 single point, 6 runs (77 to 83 atoms): 28 to 68 s each on 16 vCPUs (AMD EPYC, Intel Xeon)."]}